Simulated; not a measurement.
{"formula": "BaTe2F10", "space_group": "C2/c", "property": "Seebeck coefficient against doping and temperature", "of": {"carriers": "electrons"}, "method": {"name": "Boltzmann equation at a constant relaxation time, on r²SCAN's bands with spin–orbit coupling and without rVV10", "program": "The DFT code and BoltzTraP2 26.3.1", "known_error": "In our only tests with gaps over 1 eV in r²SCAN, on three oxides and TiCoSb, whose gaps reach 2.2 eV, it fell short of all 14 measured coefficients, typically by a third."}, "notes": ["BoltzTraP2 interpolated the bands from 188 k-points that symmetry leaves distinct, and misses further points near the edges by about 2 meV.", "Each mass is that of one parabolic band with as many electrons and the same conductivity or Seebeck coefficient.", "The values without an axis are for grains of all orientations side by side. In so low a symmetry the axes are the conductivity's principal ones, which are found anew at each doping and temperature.", "While one sign of carrier conducts, the coefficient depends on how the relaxation time changes with energy, and not on its length. The second set of values has scattering in proportion to the density of states, which in doped crystals missed measurements by more, nearly always falling short, and sometimes had the wrong sign.", "The highest power factor is sought among the dopings of 10¹⁷ to 10²¹ per cm³ that give the coefficient the carriers' own sign, and leave the Fermi level within 0.5 eV of the gap.", "Doping only moves the Fermi level in the static crystal's bands, which is crude at 10²¹ per cm³. Phonon drag and polarons are left out, and whether the crystal can be so doped or so heated isn't calculated.", "The remaining notes are on the crystal's structure and ground state.", "The gap of a halide in r²SCAN+rVV10 is typically 25 to 35% too narrow, by our tests."], "values": {"net_doping_per_cm3": [1e+18, 1e+19, 1e+20, 1e+21], "seebeck_coefficient_microvolt_per_K": {"300 K": [-601, -404, -213, -56], "600 K": [-683, -485, -289, -104], "900 K": [-725, -527, -329, -137]}, "seebeck_coefficient_with_scattering_by_density_of_states_microvolt_per_K": {"300 K": [-535, -338, -149, -17], "600 K": [-629, -431, -236, -67], "900 K": [-682, -484, -287, -102]}, "seebeck_coefficient_by_axis_microvolt_per_K": {"best conducting": {"300 K": [-599, -402, -211, -62], "600 K": [-691, -493, -297, -121], "900 K": [-739, -541, -344, -155]}, "second": {"300 K": [-612, -415, -225, -62], "600 K": [-686, -488, -290, -95], "900 K": [-717, -519, -320, -120]}, "third": {"300 K": [-582, -384, -191, -9], "600 K": [-649, -450, -253, -59], "900 K": [-694, -496, -298, -108]}}, "conductivity_over_relaxation_time_1e18_per_ohm_m_s": {"300 K": [0.015, 0.15, 1.4, 8.6], "600 K": [0.0097, 0.097, 0.93, 6.7], "900 K": [0.0069, 0.069, 0.67, 5.3]}, "conductivity_over_relaxation_time_by_axis_1e18_per_ohm_m_s": {"best conducting": {"300 K": [0.021, 0.21, 2.0, 12], "600 K": [0.014, 0.14, 1.3, 9.8], "900 K": [0.01, 0.1, 1.0, 8.3]}, "second": {"300 K": [0.017, 0.17, 1.7, 11], "600 K": [0.012, 0.12, 1.1, 8.3], "900 K": [0.0082, 0.082, 0.8, 6.2]}, "third": {"300 K": [0.0077, 0.076, 0.69, 2.9], "600 K": [0.0039, 0.039, 0.36, 2.0], "900 K": [0.0024, 0.023, 0.22, 1.5]}}, "fermi_level_above_the_conduction_band_bottom_eV": {"300 K": [-0.12, -0.06, 0.01, 0.11], "600 K": [-0.31, -0.19, -0.06, 0.08], "900 K": [-0.52, -0.34, -0.15, 0.05]}, "conductivity_mass_in_electron_masses": {"300 K": [1.8, 1.8, 2.0, 3.3], "600 K": [2.9, 2.9, 3.0, 4.2], "900 K": [4.1, 4.1, 4.2, 5.3]}, "seebeck_mass_in_electron_masses": {"300 K": [2.3, 2.3, 2.3, 1.9], "600 K": [2.2, 2.2, 2.2, 1.9], "900 K": [2.0, 2.0, 2.0, 1.8]}, "highest_power_factor_over_relaxation_time_1e10_W_per_m_K2_s": {"300 K": 7.0, "600 K": 10, "900 K": 11}, "doping_at_that_power_factor_per_cm3": {"300 K": 2e+20, "600 K": 4e+20, "900 K": 5e+20}, "seebeck_coefficient_at_that_power_factor_microvolt_per_K": {"300 K": -166, "600 K": -184, "900 K": -190}, "gap_of_these_bands_eV": 5.54}, "structure": {"cell": {"a": 17.112, "b": 4.816, "c": 9.992, "beta": 111.54}, "sites": [["Ba", "4e", 0, 0.04, 0.25], ["Te", "8f", 0.1606, 0.452, 0.5642], ["F", "8f", 0.061, 0.2538, 0.555], ["F", "8f", 0.0737, 0.4389, 0.8695], ["F", "8f", 0.1094, 0.2747, 0.1522], ["F", "8f", 0.1676, 0.0968, 0.4625], ["F", "8f", 0.2024, 0.2612, 0.7485]], "relaxed_in": "r²SCAN+rVV10", "starting_structure": "a calculated one from the Materials Project"}, "ground_state": {"method": "r²SCAN+rVV10", "program": "dft", "energy_above_hull_meV_per_atom": 0, "magnetic_order": "none"}, "notes_on_the_results": {"notes": ["The bands have a gap of 5.54 eV, against a gap of 5.64 eV without spin–orbit coupling.", "Within 0.3 eV of their bottom, the conduction bands have minima at a point near k = (1, 0.36, 0) (2 valleys) and at a point near k = (0, 0.48, 0) (2 valleys, 0.20 eV higher). Here k is in the reciprocal axes of the conventional cell. Valleys with a barrier of under 15 meV between them count as one."]}, "run_times": {"this_property": ["r²SCAN single point (26 atoms, 30 k-points): 13 s on 4 vCPUs (AMD EPYC).", "r²SCAN single point (26 atoms, 108 k-points): 18 s on 16 vCPUs (AMD EPYC).", "r²SCAN single point with band energies, 3 runs (26 atoms, 30 k-points): from 12 s (bands at 33 k-points) to 14 s (bands at 67 k-points) on 16 vCPUs (AMD EPYC), summing to 39 s.", "r²SCAN+SOC single point with band energies, 4 runs (26 atoms, 30 k-points): from 27 s (bands at 14 k-points) to 95 s (bands at 87 k-points) on 16 vCPUs (AMD EPYC), summing to 4.0 min.", "BoltzTraP2, band interpolation and Boltzmann transport (26 atoms, 10 bands, 188 irreducible k-points): 4 s on 4 vCPUs (AMD EPYC).", "BoltzTraP2, band interpolation and search for valleys (26 atoms, 10 bands, 188 irreducible k-points): 3 s on 4 vCPUs (AMD EPYC).", "Together these used 80 vCPU-minutes."]}}